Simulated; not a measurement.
{"molecule": "RuH2(PF3)3", "what": "How dihydridotris(trifluorophosphine)ruthenium ionises, takes up an electron and breaks into ions, in the gas", "formula": "H2F9P3Ru", "ligands": {"PF3": "trifluorophosphine"}, "about": "Each species is calculated as one molecule in vacuum, in its lowest form found. Molecules are chosen to fill series, and some have never been made.", "series": ["The ions of RuHₙ(PF3)3, in the gas", "The ions of RuH2(PF3)ₙ, in the gas", "Ions by the loss of H from RuH2(PF3)ₙ, in the gas", "Ions by the loss of PF3 from RuHₙ(PF3)3, in the gas", "Ions by the loss of PF3 from RuH2(PF3)ₙ, in the gas"], "method": {"program": "PySCF 2.15.1, with density fitting. Our own code converges most of its orbitals, by direct minimisation, moves the atoms, and does some of its sums in a faster order.", "structures": "Relaxed in ωB97X-D3(BJ) and def2-TZVP (def2-SVP on C and H past 12 atoms), with core potentials beyond Kr, and with diffuse s and p functions for an anion. Differences of its forces gave the harmonic vibrations. Hirshfeld's charges and spins rest on spherical, spin-restricted Hartree–Fock atoms in their ground configurations, with fractional fillings.", "search": "A neutral's shapes, conformers and spins were searched with the learned potential OrbMol-v2, and then with DFT. Each ion was relaxed in its likely spins, first in def2-SVP, from the neutral's structure, from forms that the potential proposed and, with up to 8 atoms, from stretched and bent ones. It's the lowest form that any start reached, even if its bonds changed. Other isomers weren't searched for, and may lie lower.", "energies": "Differences of single points on those structures, with all electrons and scalar relativity (X2C), in x2c-TZVPPall with diffuse s, p and d functions (on H, x2c-TZVPall with a diffuse s). Each electronic state is the lowest found in ωB97X-D3(BJ), and the other methods start from it. Open shells are unrestricted, and so is a singlet where that was found to lower it. The main method is ωB97M-V, whose VV10 term is added after convergence, and B2GP-PLYP is a double hybrid. Each species has the spin that is lowest in ωB97M-V, unless all three other functionals put another lower. PBE0, and r²SCAN more so, tend to spread a hole or an extra electron too widely, which makes such ions too stable. An anion counts only if it holds its electron, in ωB97M-V and at its own structure, since the energy of one that doesn't depends on the basis.", "shared_terms": "Every method's value includes the same spin–orbit shift, from two-component X2C with Boettger's screening, in a split-valence basis, with 30% exact and 70% non-collinear Slater exchange, whose spin part is scaled where a transition metal's spin would otherwise change. In tests that scaling itself lowered a state by up to 0.14 eV (2% of an ionisation energy), and which states had it isn't recorded. The shift can also miss much of a degenerate level's lowering, which matters most in small radicals of heavy metals. Adiabatic values and thresholds are for 0 K, with the same unscaled zero-point energies. Vertical ones have none. An affinity is positive where the anion lies below the neutral.", "neutrals_whose_search_was_refined_in_PBE0-D3(BJ)_in_dft": ["RuH2(PF3)3", "PF3"]}, "checks_against_measurements": ["On 24 measured vertical ionisation energies of transition metals' compounds (d⁰ and d¹⁰ halides and oxides, metallocenes and two carbonyls), ωB97M-V is off by a mean of 0.22 eV (2.3%), which passes the limit of 5% that was set beforehand, as do its trends. It had no case like this one, so this counts as unchecked.", "On 23 measured adiabatic ionisation energies of transition metals' compounds (small oxides, carbonyls, Cp compounds and three monofluorides), ωB97M-V is off by a mean of 0.22 eV (2.9%), which passes the limit of 5% that was set beforehand, as do its trends. It had no case like this one, so this counts as unchecked.", "On 36 measured adiabatic electron affinities of transition metals' compounds (mostly oxides and carbonyls, with only two halides), ωB97M-V is off by a mean of 0.20 eV (9.8%), which passes the limit of 12% that was set beforehand, as do its trends. It had no case like this one, so this counts as unchecked.", "On 14 measured vertical detachment energies (two thirds of them of metal halides' closed-shell anions), ωB97M-V is off by a mean of 0.13 eV (2.7%), but that is too few to judge. It gave no value for 1 more. Its mean signed error is -2.0%, and its largest is 0.22 eV. Its differences between related molecules are 17% off, and 5 of the 5 that are clearly not zero have the right sign. The other methods' mean errors are PBE0-D3(BJ) 11.1% on 14, r²SCAN-D4 15.0% on 14, B2GP-PLYP-D3(BJ) 5.4% on 14, CCSD(T) 1.2% on 14.", "On 16 measured thresholds of dissociative ionisation (of halomethanes, three hydrides and three carbonyls), ωB97M-V is off by a mean of 0.25 eV (2.1%), which passes the limit of 3% that was set beforehand, as do its trends. It had no case like this one, so this counts as unchecked.", "Vertical affinities and the other thresholds have no check of their own."], "check_of_the_search": "120 of these molecules, of up to 25 atoms, were drawn at random and calculated again from other starts, with twice the search. Of 63 main-group ones, 59 kept their ionisation energies and adiabatic affinity within 0.05 eV (about 0.5% of an ionisation energy), and in 1 a value changed by over 0.2 eV or only one search found the ion. Of 57 with a transition metal, 54 kept their ionisation energies and adiabatic affinity within 0.05 eV (about 0.5% of an ionisation energy), and in none a value changed by over 0.2 eV or only one search found the ion.", "check_in_a_second_code": "Psi4 1.11 repeated ωB97M-V's single points for 56 small molecules drawn at random, from its own first guess and with no search for the electronic state. Of 99 adiabatic ionisation energies and affinities, 88 agree within 0.02 eV (about 0.2% of an ionisation energy, or 1% of an affinity), and 9 differ by over 0.1 eV. In 8 of those Psi4's total energies are the higher, as they would be if it stopped in a higher state. The median difference is 0.3 meV. ", "ionisation": {"vertical_ionisation_energy": {"eV": {"ωB97M-V": 9.7, "PBE0-D3(BJ)": 9.68, "r²SCAN-D4": 9.66, "B2GP-PLYP-D3(BJ)": 9.96}, "agreement": "They agree on its sign, and span 0.30 eV (3% of ωB97M-V's).", "of_which_eV": {"spin–orbit": -0.03}}, "adiabatic_ionisation_energy": {"the_ion_is": "rearranged", "eV": {"ωB97M-V": 8.04, "PBE0-D3(BJ)": 8.02, "r²SCAN-D4": 8.11, "B2GP-PLYP-D3(BJ)": 8.23}, "agreement": "They agree on its sign, and span 0.21 eV (3% of ωB97M-V's).", "of_which_eV": {"zero-point": 0.04, "spin–orbit": 0.0}}, "the_ion's_relaxation_from_the_neutral's_structure_in_ωB97M-V_eV": -1.72, "the_orbital_that_is_emptied_in_ωB97M-V": {"percent_on": {"Ru 4d": 91}, "rms_radius_Å": 1.2, "without_that_electron_it_is_a": "doublet"}, "notes": ["RuH2(PF3)3⁺ has 1 new H–H contact at a bonding distance (0.82 Å).", "A spectrum is unlikely to show the adiabatic value, since that form is so unlike the neutral, and a barrier may lie between them.", "In the search's def2-SVP, the lowest form with the neutral's bonds is a doublet 0.8 eV higher, which may not be a minimum."]}, "attachment": {"vertical_electron_affinity": {"eV": {"ωB97M-V": 1.59, "PBE0-D3(BJ)": 1.63, "r²SCAN-D4": 1.65, "B2GP-PLYP-D3(BJ)": 1.73}, "agreement": "They agree on its sign, and span 0.14 eV (9% of ωB97M-V's).", "of_which_eV": {"spin–orbit": 0.0}}, "adiabatic_electron_affinity": {"eV": {"ωB97M-V": 2.23, "PBE0-D3(BJ)": 2.27, "r²SCAN-D4": 2.36, "B2GP-PLYP-D3(BJ)": 2.4}, "agreement": "They agree on its sign, and span 0.17 eV (8% of ωB97M-V's).", "of_which_eV": {"zero-point": 0.1, "spin–orbit": 0.0}}, "anion's_vertical_detachment_energy": {"eV": {"ωB97M-V": 3.13, "PBE0-D3(BJ)": 3.15, "r²SCAN-D4": 3.1, "B2GP-PLYP-D3(BJ)": 3.29}, "agreement": "They agree on its sign, and span 0.19 eV (6% of ωB97M-V's).", "of_which_eV": {"spin–orbit": 0.0}}, "the_ion's_relaxation_from_the_neutral's_structure_in_ωB97M-V_eV": -0.54, "the_extra_electron's_orbital_in_the_relaxed_anion_in_ωB97M-V": {"percent_on": {"Ru 4d": 41, "P 3p": 19, "P 3s": 14, "F 2p": 6, "Ru 5s": 6, "H 1s": 5, "beyond the free atoms' filled and partly filled shells": 9}, "rms_radius_Å": 1.8, "without_that_electron_it_is_a": "singlet"}}, "breaking": {"a_threshold_is": "The least energy that an electron has to bring, for two parts at rest in their lowest forms. An ion can appear later than that, since no barrier or rate of breaking is calculated, and attachment happens only at the molecule's resonances, which aren't calculated either. A negative threshold means that the step gives out energy. To break a bond into neutrals or an ion pair, an electron usually has to excite the molecule first, which can take several eV more than the energy given. Only the breaks that are listed were calculated, and another, such as one within a ligand or the loss of H2 or HX, may need less.", "breaks": [{"parts": [{"species": "RuH(PF3)3", "name": "hydridotris(trifluorophosphine)ruthenium", "spins": {"RuH(PF3)3": "doublet", "RuH(PF3)3⁺": "singlet", "RuH(PF3)3⁻": "singlet"}, "in_ωB97M-V_eV": {"adiabatic ionisation energy": 7.21, "adiabatic electron affinity": 2.86}}, {"species": "H", "name": "hydrogen atom", "spins": {"H": "doublet", "H⁺": "singlet", "H⁻": "singlet"}, "in_ωB97M-V_eV": {"adiabatic ionisation energy": 13.45, "adiabatic electron affinity": 0.76}}], "thresholds": [{"bond dissociation energy at 0 K": "RuH2(PF3)3 → RuH(PF3)3 + H", "eV": {"ωB97M-V": 3.12, "PBE0-D3(BJ)": 3.0, "r²SCAN-D4": 3.02, "B2GP-PLYP-D3(BJ)": 3.06}, "agreement": "They agree on its sign, and span 0.12 eV (4% of ωB97M-V's).", "of_which_eV": {"zero-point": -0.23, "spin–orbit": 0.0}}, {"dissociative ionisation": "e⁻ + RuH2(PF3)3 → RuH(PF3)3⁺ + H + 2 e⁻", "eV": {"ωB97M-V": 10.33, "PBE0-D3(BJ)": 10.24, "r²SCAN-D4": 10.26, "B2GP-PLYP-D3(BJ)": 10.34}, "agreement": "They agree on its sign, and span 0.10 eV (1% of ωB97M-V's).", "of_which_eV": {"zero-point": -0.17, "spin–orbit": 0.0}, "dissociation_energy_of_RuH2(PF3)3⁺_into_these_in_ωB97M-V_eV": 2.29}, {"dissociative ionisation": "e⁻ + RuH2(PF3)3 → RuH(PF3)3 + H⁺ + 2 e⁻", "eV": {"ωB97M-V": 16.57, "PBE0-D3(BJ)": 16.64, "r²SCAN-D4": 16.63, "B2GP-PLYP-D3(BJ)": 16.64}, "agreement": "They agree on its sign, and span 0.07 eV (0% of ωB97M-V's).", "of_which_eV": {"zero-point": -0.23, "spin–orbit": 0.0}, "dissociation_energy_of_RuH2(PF3)3⁺_into_these_in_ωB97M-V_eV": 8.53}, {"dissociative attachment": "e⁻ + RuH2(PF3)3 → RuH(PF3)3⁻ + H", "eV": {"ωB97M-V": 0.25, "PBE0-D3(BJ)": 0.15, "r²SCAN-D4": 0.15, "B2GP-PLYP-D3(BJ)": -0.14}, "agreement": "They disagree on its sign, and span 0.39 eV (156% of ωB97M-V's).", "of_which_eV": {"zero-point": -0.28, "spin–orbit": 0.0}, "dissociation_energy_of_RuH2(PF3)3⁻_into_these_in_ωB97M-V_eV": 2.48}, {"dissociative attachment": "e⁻ + RuH2(PF3)3 → RuH(PF3)3 + H⁻", "eV": {"ωB97M-V": 2.36, "PBE0-D3(BJ)": 2.42, "r²SCAN-D4": 2.34, "B2GP-PLYP-D3(BJ)": 2.55}, "agreement": "They agree on its sign, and span 0.21 eV (9% of ωB97M-V's).", "of_which_eV": {"zero-point": -0.23, "spin–orbit": 0.0}, "dissociation_energy_of_RuH2(PF3)3⁻_into_these_in_ωB97M-V_eV": 4.58}, {"ion pair": "e⁻ + RuH2(PF3)3 → RuH(PF3)3⁺ + H⁻ + e⁻", "eV": {"ωB97M-V": 9.57, "PBE0-D3(BJ)": 9.65, "r²SCAN-D4": 9.58, "B2GP-PLYP-D3(BJ)": 9.83}, "agreement": "They agree on its sign, and span 0.26 eV (3% of ωB97M-V's).", "of_which_eV": {"zero-point": -0.17, "spin–orbit": 0.0}}]}, {"parts": [{"species": "RuH2(PF3)2", "name": "dihydridobis(trifluorophosphine)ruthenium", "spins": {"RuH2(PF3)2": "singlet", "RuH2(PF3)2⁺": "doublet", "RuH2(PF3)2⁻": "doublet"}, "in_ωB97M-V_eV": {"adiabatic ionisation energy, to RuH2(PF3)2⁺ (rearranged)": 8.17, "adiabatic electron affinity": 1.99}, "notes": ["RuH2(PF3)2⁺ has 1 new H–H contact at a bonding distance (0.99 Å)."]}, {"species": "PF3", "name": "phosphorus trifluoride", "spins": {"PF3": "singlet", "PF3⁺": "doublet", "PF3⁻": "doublet"}, "in_ωB97M-V_eV": {"adiabatic ionisation energy": 11.4, "adiabatic electron affinity": -0.36}}], "thresholds": [{"bond dissociation energy at 0 K": "RuH2(PF3)3 → RuH2(PF3)2 + PF3", "eV": {"ωB97M-V": 1.73, "PBE0-D3(BJ)": 1.89, "r²SCAN-D4": 1.94, "B2GP-PLYP-D3(BJ)": 2.0}, "agreement": "They agree on its sign, and span 0.27 eV (16% of ωB97M-V's).", "of_which_eV": {"zero-point": -0.07, "spin–orbit": 0.0}}, {"dissociative ionisation": "e⁻ + RuH2(PF3)3 → RuH2(PF3)2⁺ (rearranged) + PF3 + 2 e⁻", "eV": {"ωB97M-V": 9.9, "PBE0-D3(BJ)": 10.06, "r²SCAN-D4": 10.21, "B2GP-PLYP-D3(BJ)": 10.4}, "agreement": "They agree on its sign, and span 0.50 eV (5% of ωB97M-V's).", "of_which_eV": {"zero-point": -0.08, "spin–orbit": 0.0}, "dissociation_energy_of_RuH2(PF3)3⁺_into_these_in_ωB97M-V_eV": 1.85}, {"dissociative ionisation": "e⁻ + RuH2(PF3)3 → RuH2(PF3)2 + PF3⁺ + 2 e⁻", "eV": {"ωB97M-V": 13.13, "PBE0-D3(BJ)": 13.07, "r²SCAN-D4": 12.96, "B2GP-PLYP-D3(BJ)": 13.25}, "agreement": "They agree on its sign, and span 0.29 eV (2% of ωB97M-V's).", "of_which_eV": {"zero-point": -0.04, "spin–orbit": 0.0}, "dissociation_energy_of_RuH2(PF3)3⁺_into_these_in_ωB97M-V_eV": 5.08}, {"dissociative attachment": "e⁻ + RuH2(PF3)3 → RuH2(PF3)2⁻ + PF3", "eV": {"ωB97M-V": -0.26, "PBE0-D3(BJ)": -0.13, "r²SCAN-D4": -0.16, "B2GP-PLYP-D3(BJ)": -0.1}, "agreement": "They agree on its sign, and span 0.16 eV (62% of ωB97M-V's).", "of_which_eV": {"zero-point": -0.17, "spin–orbit": -0.01}, "dissociation_energy_of_RuH2(PF3)3⁻_into_these_in_ωB97M-V_eV": 1.96}, {"dissociative attachment": "e⁻ + RuH2(PF3)3 → RuH2(PF3)2 + PF3⁻", "eV": {"ωB97M-V": 2.09, "PBE0-D3(BJ)": 2.1, "r²SCAN-D4": 2.11, "B2GP-PLYP-D3(BJ)": 2.34}, "agreement": "They agree on its sign, and span 0.25 eV (12% of ωB97M-V's).", "of_which_eV": {"zero-point": -0.15, "spin–orbit": 0.0}, "dissociation_energy_of_RuH2(PF3)3⁻_into_these_in_ωB97M-V_eV": 4.31}, {"ion pair": "e⁻ + RuH2(PF3)3 → RuH2(PF3)2⁺ (rearranged) + PF3⁻ + e⁻", "eV": {"ωB97M-V": 10.26, "PBE0-D3(BJ)": 10.26, "r²SCAN-D4": 10.38, "B2GP-PLYP-D3(BJ)": 10.74}, "agreement": "They agree on its sign, and span 0.48 eV (5% of ωB97M-V's).", "of_which_eV": {"zero-point": -0.16, "spin–orbit": 0.0}}]}], "notes": ["In ωB97M-V the lowest dissociative ionisation here is e⁻ + RuH2(PF3)3 → RuH2(PF3)2⁺ (rearranged) + PF3 + 2 e⁻, at 9.90 eV. Another is lower in B2GP-PLYP-D3(BJ).", "Of the thresholds given, the lowest whose ion keeps its own bonds is e⁻ + RuH2(PF3)3 → RuH(PF3)3⁺ + H + 2 e⁻, at 10.33 eV.", "In ωB97M-V the lowest dissociative attachment here is e⁻ + RuH2(PF3)3 → RuH2(PF3)2⁻ + PF3, at -0.26 eV. Another is lower in B2GP-PLYP-D3(BJ)."]}, "structures": [{"species": "RuH2(PF3)3", "spin": "singlet", "in_ωB97X-D3(BJ)": {"parts": [{"part": "Ru", "count": 1, "Hirshfeld_charge_e": 0.06}, {"part": "H", "count": 1, "distances_Å": {"Ru–H": 1.647}, "Hirshfeld_charge_e": -0.09}, {"part": "H", "count": 1, "distances_Å": {"Ru–H": 1.549}, "Hirshfeld_charge_e": -0.05}, {"part": "PF3", "count": 2, "distances_Å": {"Ru–P": 2.201}, "Hirshfeld_charge_e": 0.04}, {"part": "PF3", "count": 1, "distances_Å": {"Ru–P": 2.211}, "Hirshfeld_charge_e": -0.01}], "angles_degrees": {"H–Ru–H": [90], "H–Ru–P": [79, 83, 86, 176], "P–Ru–P": [101, 153]}, "zero_point_energy_eV": 1.327, "atoms_Å": "Ru 0.000 0.000 0.000; H 0.144 1.591 0.399; H -0.101 -0.355 1.504; F -3.260 -0.485 0.324; P -2.108 0.567 0.282; F -2.438 1.289 1.618; F -2.762 1.579 -0.711; F 3.076 0.981 -0.464; P 2.146 0.142 0.469; F 2.494 0.816 1.825; F 3.057 -1.117 0.624; F -1.491 -2.903 0.141; P -0.209 -2.170 -0.370; F 0.841 -3.149 0.249; F -0.202 -2.738 -1.832"}}, {"species": "RuH2(PF3)3⁺", "spin": "doublet", "⟨S²⟩_in_ωB97M-V": 0.75, "spins_relaxed": ["doublet", "quartet"], "starts_relaxed": {"by the learned potential": 27, "by DFT": 5}, "in_ωB97X-D3(BJ)": {"parts": [{"part": "Ru", "count": 1, "Hirshfeld_charge_e": 0.18, "Hirshfeld_spin": 0.96}, {"part": "H", "count": 2, "distances_Å": {"Ru–H": 1.827}, "Hirshfeld_charge_e": 0.06, "Hirshfeld_spin": 0.0}, {"part": "PF3", "count": 1, "distances_Å": {"Ru–P": 2.222}, "Hirshfeld_charge_e": 0.22, "Hirshfeld_spin": 0.01}, {"part": "PF3", "count": 2, "distances_Å": {"Ru–P": 2.295}, "Hirshfeld_charge_e": 0.24, "Hirshfeld_spin": 0.01}], "angles_degrees": {"H–Ru–H": [26], "H–Ru–P": [79, 105, 167], "P–Ru–P": [88, 89, 177]}, "zero_point_energy_eV": 1.364, "atoms_Å": "Ru 0.000 0.000 0.000; H -0.571 1.681 -0.432; H -1.173 1.200 -0.724; F 0.800 -3.147 0.084; P 1.084 -1.787 0.754; F 0.852 -2.135 2.235; F 2.625 -1.760 0.693; F 2.259 0.894 2.216; P 1.710 1.285 0.831; F 1.450 2.789 1.033; F 2.995 1.309 -0.013; F -2.169 -2.465 0.152; P -1.631 -1.395 -0.816; F -2.944 -0.762 -1.312; F -1.231 -2.248 -2.031"}}, {"species": "RuH2(PF3)3⁻", "spin": "doublet", "⟨S²⟩_in_ωB97M-V": 0.75, "starts_relaxed": {"by the learned potential": 23, "by DFT": 3}, "in_ωB97X-D3(BJ)": {"parts": [{"part": "Ru", "count": 1, "Hirshfeld_charge_e": -0.1, "Hirshfeld_spin": 0.65}, {"part": "H", "count": 2, "distances_Å": {"Ru–H": 1.653}, "Hirshfeld_charge_e": -0.14, "Hirshfeld_spin": 0.03}, {"part": "PF3", "count": 2, "distances_Å": {"Ru–P": 2.171}, "Hirshfeld_charge_e": -0.21, "Hirshfeld_spin": 0.1}, {"part": "PF3", "count": 1, "distances_Å": {"Ru–P": 2.134}, "Hirshfeld_charge_e": -0.19, "Hirshfeld_spin": 0.1}], "angles_degrees": {"H–Ru–H": [81], "H–Ru–P": [86, 94, 163], "P–Ru–P": [98, 105]}, "zero_point_energy_eV": 1.232, "atoms_Å": "Ru 0.000 0.000 0.000; H -1.099 1.234 0.010; H -0.873 -0.435 1.335; F 1.468 -2.474 1.552; P 0.912 -1.964 0.156; F 0.098 -3.293 -0.164; F 2.200 -2.385 -0.673; F 1.677 0.810 2.679; P 1.446 1.087 1.132; F 2.993 1.048 0.756; F 1.382 2.667 1.272; F 1.873 0.243 -2.723; P 0.561 0.724 -1.968; F -0.397 0.550 -3.227; F 0.819 2.271 -2.204"}}], "run_times": ["ωB97X-D3(BJ) relaxations of a neutral species, with its vibrations, and its single points in four functionals and with spin–orbit coupling, and its ions at that structure, its Hartree–Fock orbitals and its dipole in small fields, in PySCF, 2 runs (14 to 15 atoms): 2,062 to 3,802 s each on 16 vCPUs (AMD EPYC).", "search over the ions' shapes, conformers and spins, with the learned potential OrbMol-v2, 4 runs (4 to 15 atoms): 19 to 77 s each on 4 vCPUs (AMD EPYC, Intel Xeon).", "ωB97X-D3(BJ) relaxations of a cation, with its vibrations, and its single points in four functionals and with spin–orbit coupling, in PySCF, 2 runs (14 to 15 atoms): 1,689 to 10,770 s each on 16 vCPUs (AMD EPYC, Intel Xeon).", "ωB97X-D3(BJ) relaxations of an anion, with its vibrations, and its single points in four functionals and with spin–orbit coupling, in PySCF, 2 runs (14 to 15 atoms): 3,066 to 3,801 s each on 16 vCPUs (AMD EPYC).", "search over shapes, conformers and spins, with the learned potential OrbMol-v2, 2 runs (11 to 14 atoms): 20 to 22 s each on 4 vCPUs (Intel Xeon).", "ωB97X-D3(BJ) relaxations of a neutral species, with its vibrations, and its single points in four functionals and with spin–orbit coupling, and its ions at that structure, its Hartree–Fock orbitals and its dipole in small fields, in PySCF, 2 runs (1 to 4 atoms): 6 to 63 s each on 4 vCPUs (AMD EPYC).", "ωB97X-D3(BJ) relaxations of a cation, with its vibrations, and its single points in four functionals and with spin–orbit coupling, in PySCF, 2 runs (1 to 4 atoms): 4 to 135 s each on 4 vCPUs (AMD EPYC).", "ωB97X-D3(BJ) relaxations of an anion, with its vibrations, and its single points in four functionals and with spin–orbit coupling, in PySCF, 2 runs (1 to 4 atoms): 4 to 226 s each on 4 vCPUs (AMD EPYC).", "ωB97X-D3(BJ) relaxations of a neutral species, with its vibrations, and its single points in four functionals and with spin–orbit coupling, and its ions at that structure, its Hartree–Fock orbitals and its dipole in small fields, in PySCF (11 atoms): 2,493 s on 8 vCPUs (AMD EPYC).", "ωB97X-D3(BJ) relaxations of a cation, with its vibrations, and its single points in four functionals and with spin–orbit coupling, in PySCF (11 atoms): 2,344 s on 8 vCPUs (AMD EPYC).", "ωB97X-D3(BJ) relaxations of an anion, with its vibrations, and its single points in four functionals and with spin–orbit coupling, in PySCF (11 atoms): 3,028 s on 8 vCPUs (AMD EPYC)."]}